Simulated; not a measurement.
{"formula": "MgZn2SeO6", "space_group": "C2/c", "property": "dielectric response", "method": {"name": "r²SCAN perturbation theory, at 0 K", "program": "dft", "known_error": "In our tests against measurements, in r²SCAN, electronic permittivities of main-group and closed-shell compounds were typically 4% too high (65 crystals), and static ones under 20 were 4% off (85, mostly measured at room temperature)."}, "notes": ["The indices and the reflectance, at normal incidence, hold well below the gap and above the vibrations, and the polarisability is by Clausius and Mossotti's relation. A single permittivity is a mean over directions, and the single index and the reflectance follow from the mean electronic permittivity. The principal indices are listed lowest first, and the birefringence is their spread.", "Tensors have x along a and y in the plane of a and b, and a Born tensor is that of the atom at its site's listed position, with a row for each direction of the field. An element's sites are numbered in the structure's order.", "The listed frequencies are harmonic, at Γ and transverse, with each degenerate set given once. Stability away from Γ wasn't calculated.", "The remaining notes are on the crystal's structure and ground state.", "The gap of an oxide of Zn, Cd, In or tetravalent Sn in r²SCAN is often half the real one."], "values": {"static_permittivity": 11.6, "electronic_permittivity": 3.9, "ionic_permittivity": 7.69, "refractive_index": 1.97, "principal_refractive_indices": [1.968, 1.971, 1.982], "birefringence": 0.014, "reflectance_below_the_gap": 0.107, "electronic_polarisability_Å3_per_formula_unit": 12.4, "static_permittivity_tensor": [[15.0, 0, -0.6], [0, 10.0, 0], [-0.6, 0, 9.75]], "electronic_permittivity_tensor": [[3.92, 0, -0.02], [0, 3.87, 0], [-0.02, 0, 3.9]], "born_charges_e": [{"site": "Mg", "mean": 2.06, "tensor": [[1.51, 0, 0.02], [0, 2.41, 0], [-0.06, 0, 2.25]]}, {"site": "Zn", "mean": 2.23, "tensor": [[2.37, -0.07, 0.07], [-0.3, 2.09, -0.14], [-0.03, 0.15, 2.25]]}, {"site": "Se", "mean": 4.82, "tensor": [[4.78, 0, -0.53], [0, 4.96, 0], [-0.14, 0, 4.73]]}, {"site": "O1", "mean": -1.8, "tensor": [[-1.47, -0.14, -0.41], [-0.16, -1.59, -0.13], [-0.36, -0.03, -2.34]]}, {"site": "O2", "mean": -1.99, "tensor": [[-2.23, 0.47, 0.16], [0.41, -2.12, -0.25], [0.05, -0.22, -1.61]]}, {"site": "O3", "mean": -1.89, "tensor": [[-1.82, -0.62, 0.43], [-0.62, -2.06, 0.09], [0.44, 0.17, -1.78]]}], "infrared_active_frequencies_cm-1": [110, 133, 159, 188, 191, 231, 256, 265, 302, 327, 353, 375, 394, 414, 459, 464, 470, 512, 521, 561, 575, 584, 633, 657, 674, 721, 727], "permittivity_that_each_adds": [1.38, 1.06, 0.13, 0.85, 0.11, 0.24, 0.09, 0.07, 0.01, 0.22, 0.03, 0.2, 0.16, 0.11, 0.78, 0.82, 0.13, 0.37, 0.21, 0.37, 0.02, 0.18, 0.0, 0.06, 0.01, 0.05, 0.01], "other_optical_frequencies_cm-1": [100, 126, 146, 152, 152, 161, 179, 236, 255, 262, 267, 318, 369, 372, 382, 387, 447, 477, 487, 500, 512, 529, 561, 594, 610, 615, 623, 654, 710, 734], "highest_polar_longitudinal_frequency_cm-1": 767}, "structure": {"cell": {"a": 9.366, "b": 8.776, "c": 5.181, "beta": 96.34}, "sites": [["Mg", "4e", 0, 0.0852, 0.25], ["Zn", "8f", 0.1819, 0.4014, 0.2884], ["Se", "4e", 0, 0.74, 0.25], ["O", "8f", 0.1013, 0.2454, 0.059], ["O", "8f", 0.1094, 0.1019, 0.6278], ["O", "8f", 0.1204, 0.3985, 0.6408]], "relaxed_in": "r²SCAN", "starting_structure": "a calculated one from the Alexandria database"}, "ground_state": {"method": "r²SCAN", "program": "dft", "energy_above_hull_meV_per_atom": 79, "magnetic_order": "none"}, "notes_on_the_results": {"notes": ["Of the 7.69 that the ions add to the mean permittivity, 1.38 comes from the vibration at 110 cm⁻¹ (kinetic energy 50% Zn and 36% O), 1.06 from that at 133 cm⁻¹ (45% Zn and 45% O) and 0.85 from that at 188 cm⁻¹ (56% Zn, 22% O and 20% Mg). The polar vibrations' mean frequency, weighted by what each adds and taken over inverse squares, is 183 cm⁻¹.", "The lowest optical vibration's kinetic energy is 74% Zn, 14% Se and 10% O, and the highest one's 98% O.", "The structure's symmetry forbids piezoelectricity."]}, "run_times": {"this_property": ["r²SCAN DFPT Γ-point phonons, permittivity and Born charges with their ground state (20 atoms, 75 k-points, further k-points of its own for the field's response): 2.6 min on 16 vCPUs (Intel Xeon)."]}}